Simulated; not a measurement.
{"formula": "BeP", "space_group": "C2/m", "property": "relaxed structure and formation energy", "method": {"name": "r²SCAN", "program": "dft", "known_error": "On compounds other than oxides and halides in our tests, it missed measured formation enthalpies by 0.06 eV per atom and volumes by 1.6% on average. Its competing phases and elements may have used any of our builds. Put on one zero, their energies agreed within 0.13 meV per atom in nine of ten, but about one magnetic run in fifty ended in another state."}, "notes": ["A learned potential took the relaxation's first steps, and DFT finished it. No distortion of lower symmetry was looked for, except any that an order of spins or orbitals brings, so the crystal may be unstable against one.", "The hull is built from a list of measured and predicted phases of these elements, in the same method. Most of those were relaxed by a learned potential and then loosely by DFT, which in a few left the potential's cell as it was.", "The formation energy is relative to hcp Be and black P (measured enthalpies usually start from red P or else from white P, which lies higher).", "Our list of phases has no other structure of this formula, so none was compared."], "caution": "Some of these results are doubtful; see the notes after them.", "structure": {"cell": {"a": 4.985, "b": 5.498, "c": 4.996, "beta": 119.49}, "sites": [["Be", "4g", 0, 0.2132, 0], ["P", "4i", 0.1729, 0, 0.7435]], "relaxed_in": "r²SCAN", "before_relaxation": {"source": "a calculated one from the Alexandria database", "space_group": "C2/m", "cell": {"a": 4.969, "b": 5.518, "c": 5.008, "beta": 119.66}, "sites": [["Be", "4g", 0, 0.2103, 0], ["P", "4i", 0.177, 0, 0.7447]]}}, "values": {"formation_energy_eV_per_atom": -0.292, "energy_above_hull_meV_per_atom": 65, "cohesive_energy_eV_per_atom": 3.88, "band_gap_eV": 0.36, "gap_is_direct": false, "least_direct_gap_eV": 1.87, "density_g_per_cm3": 2.23, "volume_Å3_per_atom": 14.9, "magnetic_order": "none", "dimensions_of_bonding": 3, "is_polar": false, "nearest_neighbours_Å": {"Be–P": 2.17}, "neighbours": {"Be": "4 P (2 at 2.17 and 2 at 2.20 Å) [BeP₄, with angles of 87, 110 and 116°]", "P": "4 Be (2 at 2.17 and 2 at 2.20 Å) and 1 P at 2.18 Å"}, "shortest_distances_of_other_pairs_Å": {"Be–Be": 2.34}, "lowest_mixture_of_other_formulas": [{"formula": "Be3P2", "space_group": "P4_2/nmc", "share_of_atoms": 0.625, "formation_energy_eV_per_atom": -0.331, "structure_is_by_analogy": true}, {"formula": "BeP2", "space_group": "C2/c", "share_of_atoms": 0.375, "formation_energy_eV_per_atom": -0.401, "structure_is_from": "the Materials Project"}], "energy_above_that_mixture_meV_per_atom": 65}, "notes_on_the_results": {"notes": ["With a gap as narrow as this crystal's, r²SCAN can put the wrong valley lowest, as it does in Ge.", "Through its 4 P, Be shares edges with 4 Be, and corners with 4 Be (Be–P–Be 116°).", "No moments survive from a start with parallel spins.", "The band gap is indirect, from a point near k = (0, 0.25, 0.5) to a point near k = (0.09, 1, 0.18). The least direct gap lies at a point near k = (0.18, 0, 0.32). Here k is in the reciprocal axes of the conventional cell.", "In r²SCAN, a gap as narrow as this crystal's is often half the real one, or less."]}, "run_times": {"relaxation_and_ground_state": ["The learned potential PET-MAD, first guess at the structure, which DFT may not use (4 atoms): 18 s on 4 vCPUs (Intel Xeon).", "r²SCAN single point, 2 runs (4 atoms): 5 s (144 k-points, spin-polarised) and 10 s (600 k-points) on 4 vCPUs (Intel Xeon).", "r²SCAN relaxation (4 atoms, 288 k-points, 7 steps): 13 s on 4 vCPUs (Intel Xeon).", "r²SCAN single point with band energies, 5 runs (4 atoms, 360 k-points): from 6 s (bands at 15 k-points) to 17 s (bands at 556 k-points) on 4 vCPUs (Intel Xeon), summing to 45 s.", "Together these used 6.1 vCPU-minutes."]}}